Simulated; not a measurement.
{"formula": "YPu3O8", "space_group": "R-3m", "property": "Bader charges", "method": {"name": "r²SCAN+U (U = 1 eV on Pu), with Bader's analysis of the density", "program": "our DFT code", "known_error": "In our tests on over 100 crystals, our DFT code's and VASP's mean charges of an element differed by 0.01 e in the median, and by about 0.3 e at most, in perchlorates, where our DFT code's match a calculation with all the electrons."}, "notes": ["Sites are numbered by element in the order of the structure's list, and are given only where an element's atoms differ by 0.05 e or more.", "A Bader charge is not an oxidation state: in a salt it's usually smaller, and in an alloy it also counts how the atoms share the space.", "Our own script averages the atoms' charges, and gives any maximum of the density on a bond between two like atoms of a non-metal or metalloid to those atoms.", "Electrons between the atoms, as in an electride, count as an atom's unless the density has a maximum there.", "The values leave out spin–orbit coupling.", "The remaining notes are on the crystal's structure and ground state.", "r²SCAN+U can choose the wrong magnetic order, or give one to a crystal that really has none."], "caution": "The crystal's structure or ground state is in some doubt; see the notes after the results.", "values": {"mean_charges_e": {"Y": 2.28, "Pu": 2.54, "O": -1.24}, "charges_of_unlike_sites_e": {"O1": -1.22, "O2": -1.23, "O3": -1.3, "O4": -1.21}, "mean_basin_volumes_Å3": {"Y": 12.1, "Pu": 14.8, "O": 12.3}}, "structure": {"cell": {"a": 3.826, "c": 36.723}, "sites": [["Y", "3a", 0, 0, 0], ["Pu", "3b", 0, 0, 0.5], ["Pu", "6c", 0, 0, 0.2512], ["O", "6c", 0, 0, 0.0652], ["O", "6c", 0, 0, 0.1878], ["O", "6c", 0, 0, 0.31], ["O", "6c", 0, 0, 0.4371]], "relaxed_in": "r²SCAN+U (U = 1 eV on Pu)", "starting_structure": "a calculated one, made by putting other elements into a structure from the Materials Project or the Crystallography Open Database and relaxing it with the learned potential PET-OMat"}, "ground_state": {"method": "r²SCAN+U", "program": "our DFT code", "energy_above_hull_meV_per_atom": 29, "magnetic_order": "ferromagnetic", "kind_of_order_is_decided_in_this_method": false}, "notes_on_the_results": {"notes": ["The remaining notes are on the crystal's structure and ground state.", "The ground state's moments on plutonium are the spins alone, without the orbital moments that spin–orbit coupling brings. The real moments on plutonium, and their order, may be quite different, or they may vanish.", "The magnetic order is undecided, since the lowest states are too close to rank with confidence.", "An order of the f orbitals strains the crystal by up to 0.8% and shifts atoms by up to 0.02 Å, which is averaged out in the structure that is given.", "The crystal comes out as a metal with its U, which suits insulators: a U favours moments, and an order of charges or orbitals that would open a gap can be missed."]}, "run_times": {"this_property": ["Our DFT code, r²SCAN+U single point with Bader charges (12 atoms, 572 k-points, spin-polarised): 97 s on 16 vCPUs (AMD EPYC)."]}}